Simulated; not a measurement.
{"formula": "AuTe2Se", "space_group": "C2/m", "property": "orbital make-up of the electronic states", "method": {"name": "r²SCAN+rVV10, with Löwdin's projections of the states", "program": "our DFT code", "known_error": "In our tests on 61 crystals, our DFT code and VASP agreed within 0.05 eV on a centre and 1 point on a share nine times in ten, but another choice of orbitals often changes a share by 10 to 60% of itself, and typically moves a centre by 0.1 eV, or by 0.3 for an early metal's d and 0.7 for a metal's p."}, "notes": ["Our DFT code projects the states on free atoms' orbitals, made orthogonal by Löwdin's method, and our own script averages over energy, so counts and shares are approximate.", "A shell's centre is the mean energy of the middle 80% of its filled states, over all its element's atoms, and its marks are the means around their 10% and 90% points. Its count includes its share of the bonds, so a formally empty shell has one too.", "Energies are from the Fermi level, and states are counted down to −12 eV, or −17 for Te 5s, Te 5p and Se 4p. A shell may have gaps between its marks, so its centre is a mean and needn't be a level. Weight in a distant band can pull a mark far out, and the centre too.", "Densities of states are of both spins, and are converged to about 5%, except beside narrow peaks and in dips. Those at the Fermi level are averaged over about 0.1 eV, so beside a steep edge they take in its tail.", "The rest of the states lies in shells that aren't named, such as most elements' outer s, or in no orbital, as between the atoms. Most metals' empty p shells aren't projected on, so their neighbours' counts and shares take in part of that weight.", "These states are calculated without spin–orbit coupling, which would split Au 5d, Se 4p and Te 5p."], "values": {"filled_shells": {"Au 5d": {"electrons_per_atom": 9.5, "centre_eV": -5.0, "lower_mark_eV": -6.0, "upper_mark_eV": -3.3}, "Te 5s": {"electrons_per_atom": 1.9, "centre_eV": -11.51, "lower_mark_eV": -13.4, "upper_mark_eV": -5.8}, "Te 5p": {"electrons_per_atom": 4.0, "centre_eV": -3.52, "lower_mark_eV": -6.6, "upper_mark_eV": -0.6}, "Se 4p": {"electrons_per_atom": 4.3, "centre_eV": -2.88, "lower_mark_eV": -6.6, "upper_mark_eV": -0.6}}, "states_at_the_fermi_level_per_eV_per_atom": 0.5, "mean_states_per_eV_per_atom_in_ranges_from_the_fermi_level": {"−1.5 to 0 eV": 0.6, "−0.3 to 0 eV": 0.55, "0 to 0.3 eV": 0.54, "0 to 1.5 eV": 0.42}, "shares_at_the_fermi_level_percent": {"Te 5p": 54, "Se 4p": 30, "Au 5d": 7, "Te 5s": 2, "the rest": 8}, "states_at_the_fermi_level_per_eV_per_atom_of_its_element": {"Au 5d": 0.13, "Te 5s": 0.024, "Te 5p": 0.54, "Se 4p": 0.59}}, "structure": {"cell": {"a": 7.258, "b": 4.068, "c": 7.113, "beta": 106.12}, "sites": [["Au", "2a", 0, 0, 0], ["Te", "4i", 0.2886, 0, 0.7795], ["Se", "2d", 0, 0.5, 0.5]], "relaxed_in": "r²SCAN+rVV10", "starting_structure": "a calculated one from the Alexandria database"}, "ground_state": {"method": "r²SCAN+rVV10", "program": "our DFT code", "energy_above_hull_meV_per_atom": 96, "magnetic_order": "none"}, "notes_on_the_results": {"notes": ["Within 1.5 eV of the Fermi level the density of states, per eV and atom and averaged over about 0.1 eV, is highest (0.67) at −0.80 eV. Within 1.5 eV of the Fermi level it is lowest (0.13) at +0.60 eV."]}, "run_times": {"this_property": ["Our DFT code, r²SCAN+rVV10 single point with density of states (4 atoms, 500 k-points, 3,610-point k-mesh for the density of states): 14 s on 16 vCPUs (AMD EPYC)."]}}